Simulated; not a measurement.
{"formula": "Mg8RhSn2", "space_group": "Immm", "property": "plasma frequency and Fermi velocity", "method": {"name": "r²SCAN", "program": "The DFT code and BoltzTraP2 26.3.1", "known_error": "In our tests on 28 metals, its plasma frequencies missed the measured ones by 13% in the median and were mostly too high, most of all in the magnets Fe and FeSn, at 1.7 and 2.6 times the measured."}, "notes": ["BoltzTraP2 interpolated the bands from 5080 irreducible k-points. The sums over the Fermi surface are at 300 K, without spin–orbit coupling. The plasma frequency is Drude's, unscreened. All electrons are taken to have one mean free path λ, which isn't calculated. Correlations that make electrons heavier are left out."], "values": {"plasma_frequency_eV": 3.95, "rms_fermi_velocity_1e5_m_per_s": 6.21, "resistivity_times_mean_free_path_1e-16_ohm_m2": 21.6, "lowest_plasma_frequency_eV": 3.6, "highest_plasma_frequency_eV": 4.52, "resistivity_times_mean_free_path_along_best_axis_1e-16_ohm_m2": 17.4, "resistivity_times_mean_free_path_along_worst_axis_1e-16_ohm_m2": 25.7}, "structure": {"cell": {"a": 4.756, "b": 6.833, "c": 14.373}, "sites": [["Mg", "4g", 0, 0.2279, 0], ["Mg", "4i", 0, 0, 0.1762], ["Mg", "8l", 0, 0.2434, 0.3674], ["Rh", "2b", 0, 0.5, 0.5], ["Sn", "4j", 0.5, 0, 0.3205]], "relaxed_in": "r²SCAN", "starting_structure": "a calculated one from the Alexandria database"}, "ground_state": {"method": "r²SCAN", "program": "dft", "energy_above_hull_meV_per_atom": 54, "magnetic_order": "none"}, "notes_on_the_results": {"notes": ["The plasma frequency is 4.52 eV along a, 3.68 along b and 3.60 along c, with a root mean square of 3.95. On their own k-mesh, these sums have 0.33 states per eV and atom at the Fermi level.", "The resistivity times λ is 17.4 × 10⁻¹⁶ Ω m² along a, 23.5 along b and 25.7 along c, with a harmonic mean of 21.6.", "The remaining notes are on the crystal's structure and ground state.", "The crystal's relaxation began in space group C2/m with 11 atoms in the primitive cell, and ended within 0.03 Å of the higher symmetry of space group Immm."]}, "run_times": {"this_property": ["r²SCAN single point with band energies, 11 runs (11 atoms, 192 k-points): from 13 s (bands at 94 k-points) to 40 s (bands at 1,693 k-points) on 16 vCPUs, summing to 4.3 min.", "BoltzTraP2, band interpolation and Boltzmann transport, 4 runs (11 atoms, 5 bands): from 6 s (94 irreducible k-points) to 18 s (1,708 irreducible k-points) on 4 vCPUs (AMD EPYC), summing to 39 s.", "BoltzTraP2, band interpolation and Boltzmann transport (11 atoms, 5 bands, 5,080 irreducible k-points): 75 s on 32 vCPUs (AMD EPYC).", "Together these used 1.9 vCPU-hours."]}}